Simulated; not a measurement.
{"formula": "Pt8Zn2Si", "space_group": "C2/m", "property": "optical response and colour of a metal", "method": {"name": "r²SCAN", "program": "dft", "known_error": "In our tests on 21 metals, its reflectance near 633 nm missed the measured one by 4 percentage points in the median, but by 19 to 28 in copper, TiN and AuAl₂, and in an earlier test by 38 in VN."}, "notes": ["The spectrum is that of independent particles, without local fields or spin–orbit coupling. The free electrons' damping isn't calculated, but taken as 0.1 eV. The transitions between bands are smeared by 0.1 eV, and their lifetimes, which would smooth peaks and dips, are left out.", "A reflectance is a flat surface's at normal incidence, and the colour is that of its mirror reflection in daylight. They and ε are means over polarisations. The film is free-standing and has that mean ε, and the sunlight is AM1.5G. The sphere is far smaller than the wavelength, and a value for a range is a mean over photon energy.", "The lowest plasmon is taken as the first energy at which ε₁ rises through zero with an ε₂ under 2, or under 5 if that zero is sharp."], "structure": {"cell": {"a": 16.253, "b": 3.995, "c": 5.425, "beta": 108.18}, "sites": [["Pt", "4i", 0.109, 0, 0.4219], ["Pt", "4i", 0.1404, 0, 0.9588], ["Pt", "4i", 0.2844, 0, 0.6988], ["Pt", "4i", 0.4832, 0, 0.2463], ["Zn", "4i", 0.3143, 0, 0.2543], ["Si", "2a", 0, 0, 0]], "relaxed_in": "r²SCAN", "starting_structure": "a calculated one from the Alexandria database"}, "values": {"unscreened_plasma_energy_of_free_electrons_eV": 4.27, "least_unscreened_plasma_energy_over_polarisations_eV": 3.58, "polarisation_of_plasmon_and_onset": "in the direction in which the crystal conducts best", "lowest_plasmon_eV": null, "interband_onset_eV": null, "reflectance_percent": {"450 nm": 57, "550 nm": 61, "633 nm": 62, "650 nm": 62}, "permittivity_at_633_nm": {"ε1": -6.5, "ε2": 22}, "interband_ε2": {"0.5 eV": 93, "0.75 eV": 63, "1 eV": 54, "1.25 eV": 39, "1.5 eV": 30, "2 eV": 22, "3 eV": 12, "5 eV": 6.7}, "plasmonic_quality_−ε1/ε2_at_633_nm": 0.29, "colour_CIELAB": {"L*": 82, "a*": -1, "b*": 3, "C*": 3}, "sunlight_absorbed_by_an_opaque_piece_percent": 34, "daylight_through_a_10_nm_film_percent": 21, "width_of_hyperbolic_range_eV": 0.0, "absorption_of_a_small_sphere_in_water_um2_per_um3": {"400 to 700 nm": 16, "700 to 1350 nm": 4.0}, "mean_interband_ε2_from_800_to_2500_nm": 52}, "ground_state": {"method": "r²SCAN", "program": "dft", "energy_above_hull_meV_per_atom": 83, "magnetic_order": "none"}, "notes_on_the_results": {"notes": ["The free electrons' plasma energy is 4.27 eV (4.6 at 23° from c, 4.5 along b and 3.6 at 41° from a). The plasmon is given for light polarised in the direction in which the crystal conducts best. That polarisation's ε₁ first rises through zero at 7.26 eV, but with an ε₂ of 4.5 that is too damped to count as a plasmon. With such a loss a zero counts only if its width is under a fifth of its energy, and this one's width is more than that energy. That polarisation has no plasmon up to 24 eV.", "For light polarised in the direction in which the crystal conducts best, the ε₂ of the transitions between bands is already over 1 at 0.3 eV, the lowest energy that is looked at, so no onset is given.", "At 633 nm, depending on the polarisation, the reflectance runs from 60 to 63%, a contrast of 3 points.", "The absorption of a small sphere of it in water has no strong, clear peak between 0.5 and 5 eV, but rises to 68 μm² per μm³ by 5 eV. The sphere's plasmon needs ε₁ near −3.5 and a small ε₂.", "From 6.20 eV to 7.47 eV, ε₁ is negative for one polarisation and positive for another, and that is the widest of several such stretches. But to count as hyperbolic it has to be larger in size than ε₂ in both, and no such range is 0.05 eV wide. Within that stretch it comes nearest at 6.64 eV, where ε is −0.49 + 4.9i at 13° from c and 0.35 + 5.4i at 32° from a."]}, "run_times": {"this_property": ["r²SCAN single point with independent-particle optics (11 atoms, 405 k-points, 180 bands, k·p interpolation between the k-points): 45 s on 16 vCPUs (AMD EPYC)."]}}